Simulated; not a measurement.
{"guest": "Sc", "face": "ZrSi₂(021)", "about": "Sc in place of Si, from the face inwards. That bears on whether it gathers at the face of a growing film of ZrSi2, or is buried in it. The face was cut from the crystal with a = 3.70, b = 14.79, c = 3.67 Å, with Si outermost.", "method": "Plane-wave PAW DFT in VASP 6.6.1, with its usual datasets at 450 eV. rev-vdW-DF2 made the structures, from the proposals of the learned potential PET-MAD. RPBE, BEEF-vdW and r²SCAN+rVV10 are single points on those, with all lengths scaled to each one's own lattice. The face is an ideal one, in a small cell with no other defect, and energies are electronic unless they say otherwise. The slab is Zr16Si32, 12.2 Å thick with its lowest 16 atoms held, in a cell of 0.61 nm² by 25.7 Å. Its k-mesh is 3×3 for structures and 4×5 shifted for energies, which are extrapolated from a Gaussian smearing of 0.2 eV, and have a dipole correction. The slab's runs have no spin, and each state was tested for a magnet from one start in rev-vdW-DF2. Against rev-vdW-DF2's, lengths are +0.7% in RPBE, +0.0% in BEEF-vdW, -0.2% in r²SCAN+rVV10. The guest is counted from solid Sc, and the atom that it replaces from solid Si, which needn't be in equilibrium with this compound.", "search": "One Si atom was replaced in each of 4 of its planes, which belong to 2 unlike sublattices. Energies are compared within each. At each site, PET-MAD relaxed 32 starts up to 1.5 Å off the site, and DFT the lowest one or two that stayed within 2.4 Å of it and left the other atoms on theirs. Any structure in which whole planes of the film had slid was set aside, even if lower, since these values are for the unfaulted film. The guest may be lower between the atoms, on top of the face, or where a neighbour has filled the site, none of which is sought here, and nor is any barrier.", "known_errors": ["Our check against measurements, mostly quoted ones, had only lone atoms in pure metals, with no halogen and only two on a lattice site. It added the interstitials' zero-point energies. For the deepest H's energy against the enthalpy of solution in the bulk, in 14 cases (H), rev-vdW-DF2 was off by a mean 0.11 eV (24% of their mean size), and by 21% in the changes between them, which met our mark. The first figure is 42% in RPBE, 52% in BEEF-vdW and 23% in r²SCAN+rVV10. For the face's state against the deepest, beside the enthalpy of segregation, in 15 cases (C, S, Si and H), rev-vdW-DF2 was off by a mean 0.29 eV (23% of their mean size), and by 56% in the changes between them, which missed our mark. The first figure is 25% in RPBE, 25% in BEEF-vdW and 30% in r²SCAN+rVV10. Those on a lattice site were off by 0.70 eV (50%) and 0.75 eV (79%), against measurements that we had marked beforehand as weak.", "In random samples, the differences between a case's states and tops moved by a mean 0.01 eV (1% of their mean size) and at most 0.10 eV, in 174 cases, with two more k-points each way in rev-vdW-DF2. Lone atoms' formation energies then moved by a mean 0.01 eV (1% of their mean size) and at most 0.14 eV, in 171 cases. The Bader charges' grid wasn't tested.", "Our DFT code, a second code with its own datasets, differed on the energies between states and tops by a mean 0.02 eV (1% of their mean size) and at most 0.14 eV, in 122 cases, and in r²SCAN+rVV10 by a mean 0.02 eV (1% of their mean size) and at most 0.15 eV, in 122 cases. It didn't repeat the formation energies.", "On lattice sites, a larger slab moved those differences in rev-vdW-DF2 by a mean 0.11 eV (13% of their mean size) and at most 0.53 eV, in 18 cases, and the formation energies by a mean 0.09 eV (5% of their mean size) and at most 0.59 eV, in 20 cases.", "Between the atoms, a larger slab moved those differences in rev-vdW-DF2 by a mean 0.08 eV (4% of their mean size) and at most 0.37 eV, in 9 cases, and the formation energies by a mean 0.05 eV (4% of their mean size) and at most 0.20 eV, in 9 cases.", "With three times the starts, on the same potential, 1 of 119 states and 1 of 15 tops were new or over 0.05 eV lower."], "sites": [{"site_under_the_outermost_atoms_Å": 0.0, "sublattice": "A", "the_guest_lies": "in the site", "formation_energy_eV": {"rev-vdW-DF2": 0.61, "RPBE": 0.68, "BEEF-vdW": 0.6, "r²SCAN+rVV10": 0.66, "range": "0.08 eV, 13% of their mean size", "signs": "agree"}, "energy_over_that_at_5.6_Å_eV": {"rev-vdW-DF2": -0.6, "RPBE": -0.6, "BEEF-vdW": -0.62, "r²SCAN+rVV10": -0.56, "range": "0.06 eV, 10% of their mean size", "signs": "agree"}, "in_rev-vdW-DF2": {"move_off_the_site_Å": 0.74, "height_over_the_clean_face's_outermost_atoms_Å": 0.54, "nearest_neighbours_Å": {"Si": [2.69], "Zr": [3.01, 3.02, 3.37, 3.38]}, "bader_charge_e": 0.93, "largest_move_of_a_film_atom_Å": 0.28, "it_and_its_neighbours_Å": "Sc 0.00 0.00 0.54; Si -0.63 -0.14 -2.07; Zr 0.83 2.16 -1.40; Zr 1.66 -1.61 -1.40; Zr -1.83 -2.33 -1.08; Zr -2.68 1.29 -1.05"}}, {"site_under_the_outermost_atoms_Å": 0.4, "sublattice": "B", "the_guest_lies": "in the site", "formation_energy_eV": {"rev-vdW-DF2": 0.42, "RPBE": 0.48, "BEEF-vdW": 0.43, "r²SCAN+rVV10": 0.44, "range": "0.06 eV, 14% of their mean size", "signs": "agree"}, "energy_over_that_at_5.3_Å_eV": {"rev-vdW-DF2": -1.08, "RPBE": -1.04, "BEEF-vdW": -1.07, "r²SCAN+rVV10": -1.12, "range": "0.08 eV, 7% of their mean size", "signs": "agree"}, "in_rev-vdW-DF2": {"move_off_the_site_Å": 0.62, "height_over_the_clean_face's_outermost_atoms_Å": 0.11, "nearest_neighbours_Å": {"Si": [2.72, 2.89, 3.27], "Zr": [2.97, 3.15, 3.29]}, "bader_charge_e": 1.06, "largest_move_of_a_film_atom_Å": 0.21, "it_and_its_neighbours_Å": "Sc 0.00 0.00 0.11; Si 0.51 1.67 -1.98; Si 1.23 -1.86 -1.73; Zr -2.29 1.16 -1.38; Zr 2.88 0.31 -1.14; Si -0.63 3.17 -0.34; Zr -1.44 -2.59 -1.33"}}, {"site_under_the_outermost_atoms_Å": 5.3, "sublattice": "B", "the_guest_lies": "in the site", "formation_energy_eV": {"rev-vdW-DF2": 1.5, "RPBE": 1.52, "BEEF-vdW": 1.49, "r²SCAN+rVV10": 1.57, "range": "0.08 eV, 5% of their mean size", "signs": "agree"}, "in_rev-vdW-DF2": {"move_off_the_site_Å": 0.06, "height_over_the_clean_face's_outermost_atoms_Å": -5.27, "nearest_neighbours_Å": {"Si": [2.71, 2.72, 2.72, 2.73], "Zr": [2.93, 2.94, 2.95, 2.96]}, "bader_charge_e": 1.23, "largest_move_of_a_film_atom_Å": 0.21, "it_and_its_neighbours_Å": "Sc 0.00 0.00 -5.27; Si -0.44 -2.05 -3.54; Si 1.28 -1.66 -6.99; Si -1.27 1.68 -3.55; Si 0.45 2.06 -6.99; Zr -1.05 -0.23 -8.00; Zr -2.78 -0.60 -4.52; Zr 2.36 -1.47 -4.26; Zr 1.49 2.35 -4.27"}}, {"site_under_the_outermost_atoms_Å": 5.6, "sublattice": "A", "the_guest_lies": "beside or over the vacancy, rather than in it", "formation_energy_eV": {"rev-vdW-DF2": 1.21, "RPBE": 1.28, "BEEF-vdW": 1.21, "r²SCAN+rVV10": 1.22, "range": "0.07 eV, 6% of their mean size", "signs": "agree"}, "in_rev-vdW-DF2": {"move_off_the_site_Å": 0.96, "height_over_the_clean_face's_outermost_atoms_Å": -5.94, "nearest_neighbours_Å": {"Si": [2.77, 2.78, 2.81, 2.81, 2.83, 2.84], "Zr": [2.81, 2.81, 2.81, 2.81]}, "bader_charge_e": 1.07, "largest_move_of_a_film_atom_Å": 0.4, "it_and_its_neighbours_Å": "Sc 0.00 0.00 -5.94; Si -2.15 1.48 -6.88; Si -1.31 -2.26 -6.89; Zr 0.58 2.13 -7.68; Zr -0.38 -2.09 -4.11; Zr 1.43 -1.68 -7.68; Zr -1.22 1.73 -4.10; Si -0.90 -0.20 -8.60; Si -2.64 -0.58 -5.15; Si 1.15 0.26 -3.37; Si 2.70 0.60 -6.57"}}], "doubts": ["Some of these results are doubtful; see the notes after them."], "notes_on_the_results": {"doubts": ["The state at 0.4 Å may be a magnet, as its test with spin gave no usable energy."]}, "run_times": ["rev-vdW-DF2 single points on a crystal at several volumes in VASP, 3 runs (2 to 6 atoms): 395 to 877 s each on 16 vCPUs (AMD EPYC).", "RPBE single points on a crystal at several volumes in VASP, 3 runs (2 to 6 atoms): 23 to 248 s each on 16 vCPUs (AMD EPYC, Intel Xeon).", "BEEF-vdW single points on a crystal at several volumes in VASP, 3 runs (2 to 6 atoms): 395 to 932 s each on 16 vCPUs (AMD EPYC, Intel Xeon).", "r²SCAN+rVV10 single points on a crystal at several volumes in VASP, 3 runs (2 to 6 atoms): 231 to 2,069 s each on 16 vCPUs (AMD EPYC).", "a search with the learned potential PET-MAD, 5 runs (48 atoms): 32 to 48 s each on 16 vCPUs (AMD EPYC, Intel Xeon).", "rev-vdW-DF2 relaxation of a slab in VASP, with the learned potential PET-MAD choosing the steps, 7 runs (48 atoms): 374 to 2,189 s each on 16 vCPUs (AMD EPYC).", "rev-vdW-DF2 single point on a slab in VASP, with Bader's charges by critic2, 6 runs (48 atoms): 431 to 1,733 s each on 16 vCPUs (AMD EPYC, Intel Xeon).", "RPBE, BEEF-vdW and r²SCAN+rVV10 single points on a slab in VASP, 5 runs (48 atoms): 1,363 to 4,829 s each on 16 vCPUs (AMD EPYC, Intel Xeon).", "rev-vdW-DF2 test for spin in VASP, 5 runs (48 atoms): 939 to 5,154 s each on 16 vCPUs (AMD EPYC, Intel Xeon)."]}